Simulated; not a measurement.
{"series": "A free film of monoclinic (P2₁/c) ZrO2 with (111) faces, 8 layers of cations thick, at its crystal's own lattice, with both faces ended alike", "what_changes": "the ending", "about": "These values are gathered from the members' own records, and the series may have further members that aren't given here. A pair of members is compared in the methods that have both. The methods disagree on it if two put it in opposite orders, each by more than any stated margin, and it's otherwise too close to tell if one is within that margin. Signs are counted likewise. A percentage is null where the mean size is within the margin. Agreement between methods doesn't show that they're right.", "quantities": [{"quantity": "the film's gap, in eV", "methods_and_checks": [{"for": ["bare"], "about": "Single points, in VASP unless another code is named, on r²SCAN+rVV10 structures that the learned potential PET-MAD searched, at 0 K with static nuclei. One-shot HSE06 is HSE06's energy and levels on r²SCAN+rVV10's orbitals, without self-consistency. The crystals' ionisation energies in HSE06, one-shot or self-consistent, against 9 from photoemission on oxides and GaN: 7% off on average (our mark is 10%), and 3 are too large in size; the changes between them are 71% off (mark 50%), and 24 of 27 go the right way. This missed our marks. A search with twice the effort, from another seed, found a lower form, by over 0.02 J/m², in 0 of 40 bare films that keep their phase. The largest gain was 0.00 J/m², or 0% of their mean surface energy. The records give the forms so found, but a film with no such start may have missed as much. One-shot gaps are wider than self-consistent ones by 10% in TiO2, 32% in CeO2, and within 5% of them in our other compounds that had both."}, {"for": ["4 × (H2O taken up) on each face"], "about": "Single points, in VASP unless another code is named, on r²SCAN+rVV10 structures that the learned potential PET-MAD searched, at 0 K with static nuclei. One-shot HSE06 is HSE06's energy and levels on r²SCAN+rVV10's orbitals, without self-consistency. The crystals' ionisation energies in HSE06, one-shot or self-consistent, against 9 from photoemission on oxides and GaN: 7% off on average (our mark is 10%), and 3 are too large in size; the changes between them are 71% off (mark 50%), and 24 of 27 go the right way. This missed our marks. A search with twice the effort, from another seed, found a lower form, by over 0.02 J/m², in 3 of 34 films with an ending or moved ions that keep their phase. The largest gain was 0.09 J/m², or 8% of their mean surface energy. The records give the forms so found, but a film with no such start may have missed as much. With hydrogen on the faces, the levels depend on which of several nearly tied arrangements is lowest. In 33 of our first 94 watered films with several forms, those within 0.1 eV of each other differed by over 0.5 eV in the vacuum's step, and by up to 1.9 eV, or 30% of an ionisation energy. One-shot gaps are wider than self-consistent ones by 10% in TiO2, 32% in CeO2, and within 5% of them in our other compounds that had both."}, {"for": ["4 × (O replaced by 2 F) on each face"], "about": "Single points, in VASP unless another code is named, on r²SCAN+rVV10 structures that the learned potential PET-MAD searched, at 0 K with static nuclei. One-shot HSE06 is HSE06's energy and levels on r²SCAN+rVV10's orbitals, without self-consistency. The crystals' ionisation energies in HSE06, one-shot or self-consistent, against 9 from photoemission on oxides and GaN: 7% off on average (our mark is 10%), and 3 are too large in size; the changes between them are 71% off (mark 50%), and 24 of 27 go the right way. This missed our marks. A search with twice the effort, from another seed, found a lower form, by over 0.02 J/m², in 3 of 34 films with an ending or moved ions that keep their phase. The largest gain was 0.09 J/m², or 8% of their mean surface energy. The records give the forms so found, but a film with no such start may have missed as much. One-shot gaps are wider than self-consistent ones by 10% in TiO2, 32% in CeO2, and within 5% of them in our other compounds that had both."}], "members": [{"member": "bare", "r²SCAN+rVV10": 4.09, "one-shot HSE06": 5.28}, {"member": "4 × (H2O taken up) on each face", "r²SCAN+rVV10": 4.21, "one-shot HSE06": 5.38}, {"member": "4 × (O replaced by 2 F) on each face", "note": "It was cut through a plane of cations, which left at least one face grooved or stepped, with its outer plane only partly filled. Its layers here are equal groups of cations in order of their heights as cut, and one may span two planes. It lies on another cut of the crystal than the one that breaks the fewest bonds, on which it ended higher or left its phase. Like films may lie on either cut, and a difference between them can be mainly due to that. The bare film that its change counts from lies on another cut of the crystal, so that change includes rearranging the film from one cut to the other. Its cut leaves two unlike faces.", "r²SCAN+rVV10": 4.18, "one-shot HSE06": 5.35}], "agreement": {"margin": 0.05, "one-shot HSE06 against r²SCAN+rVV10": {"on_each_member's_sign": {"agree": 3, "disagree": 0}, "on_each_pair's_order": {"agree": 2, "disagree": 0, "too_close_to_tell": 1}, "mean_difference": 1.18, "mean_absolute_difference_as_percent_of_the_mean_size": 28.3, "mean_absolute_difference_in_changes_between_members_as_percent_of_their_mean_size": 16.7}}}, {"quantity": "the crystal's ionisation energy through the film's faces, as their mean, in eV", "methods_and_checks": [{"for": ["bare"], "about": "Single points, in VASP unless another code is named, on r²SCAN+rVV10 structures that the learned potential PET-MAD searched, at 0 K with static nuclei. One-shot HSE06 is HSE06's energy and levels on r²SCAN+rVV10's orbitals, without self-consistency. The crystals' ionisation energies in HSE06, one-shot or self-consistent, against 9 from photoemission on oxides and GaN: 7% off on average (our mark is 10%), and 3 are too large in size; the changes between them are 71% off (mark 50%), and 24 of 27 go the right way. This missed our marks. A search with twice the effort, from another seed, found a lower form, by over 0.02 J/m², in 0 of 40 bare films that keep their phase. The largest gain was 0.00 J/m², or 0% of their mean surface energy. The records give the forms so found, but a film with no such start may have missed as much. One-shot gaps are wider than self-consistent ones by 10% in TiO2, 32% in CeO2, and within 5% of them in our other compounds that had both."}, {"for": ["4 × (H2O taken up) on each face"], "about": "Single points, in VASP unless another code is named, on r²SCAN+rVV10 structures that the learned potential PET-MAD searched, at 0 K with static nuclei. One-shot HSE06 is HSE06's energy and levels on r²SCAN+rVV10's orbitals, without self-consistency. The crystals' ionisation energies in HSE06, one-shot or self-consistent, against 9 from photoemission on oxides and GaN: 7% off on average (our mark is 10%), and 3 are too large in size; the changes between them are 71% off (mark 50%), and 24 of 27 go the right way. This missed our marks. A search with twice the effort, from another seed, found a lower form, by over 0.02 J/m², in 3 of 34 films with an ending or moved ions that keep their phase. The largest gain was 0.09 J/m², or 8% of their mean surface energy. The records give the forms so found, but a film with no such start may have missed as much. With hydrogen on the faces, the levels depend on which of several nearly tied arrangements is lowest. In 33 of our first 94 watered films with several forms, those within 0.1 eV of each other differed by over 0.5 eV in the vacuum's step, and by up to 1.9 eV, or 30% of an ionisation energy. One-shot gaps are wider than self-consistent ones by 10% in TiO2, 32% in CeO2, and within 5% of them in our other compounds that had both."}, {"for": ["4 × (O replaced by 2 F) on each face"], "about": "Single points, in VASP unless another code is named, on r²SCAN+rVV10 structures that the learned potential PET-MAD searched, at 0 K with static nuclei. One-shot HSE06 is HSE06's energy and levels on r²SCAN+rVV10's orbitals, without self-consistency. The crystals' ionisation energies in HSE06, one-shot or self-consistent, against 9 from photoemission on oxides and GaN: 7% off on average (our mark is 10%), and 3 are too large in size; the changes between them are 71% off (mark 50%), and 24 of 27 go the right way. This missed our marks. A search with twice the effort, from another seed, found a lower form, by over 0.02 J/m², in 3 of 34 films with an ending or moved ions that keep their phase. The largest gain was 0.09 J/m², or 8% of their mean surface energy. The records give the forms so found, but a film with no such start may have missed as much. One-shot gaps are wider than self-consistent ones by 10% in TiO2, 32% in CeO2, and within 5% of them in our other compounds that had both."}], "members": [{"member": "bare", "r²SCAN+rVV10": 7.24, "one-shot HSE06": 7.96}, {"member": "4 × (H2O taken up) on each face", "r²SCAN+rVV10": 6.42, "one-shot HSE06": 7.15}, {"member": "4 × (O replaced by 2 F) on each face", "note": "It was cut through a plane of cations, which left at least one face grooved or stepped, with its outer plane only partly filled. Its layers here are equal groups of cations in order of their heights as cut, and one may span two planes. It lies on another cut of the crystal than the one that breaks the fewest bonds, on which it ended higher or left its phase. Like films may lie on either cut, and a difference between them can be mainly due to that. The bare film that its change counts from lies on another cut of the crystal, so that change includes rearranging the film from one cut to the other. Its cut leaves two unlike faces.", "r²SCAN+rVV10": 9.04, "one-shot HSE06": 9.77}], "agreement": {"margin": 0.05, "one-shot HSE06 against r²SCAN+rVV10": {"on_each_member's_sign": {"agree": 3, "disagree": 0}, "on_each_pair's_order": {"agree": 3, "disagree": 0}, "mean_difference": 0.727, "mean_absolute_difference_as_percent_of_the_mean_size": 9.6, "mean_absolute_difference_in_changes_between_members_as_percent_of_their_mean_size": 0.4}}}, {"quantity": "the mean surface stress, in N/m", "methods_and_checks": [{"for": ["bare"], "about": "Single points, in VASP unless another code is named, on r²SCAN+rVV10 structures that the learned potential PET-MAD searched, at 0 K with static nuclei. One-shot HSE06 is HSE06's energy and levels on r²SCAN+rVV10's orbitals, without self-consistency. It hasn't been checked against measurements. A search with twice the effort, from another seed, found a lower form, by over 0.02 J/m², in 0 of 40 bare films that keep their phase. The largest gain was 0.00 J/m², or 0% of their mean surface energy. The records give the forms so found, but a film with no such start may have missed as much."}, {"for": ["4 × (H2O taken up) on each face", "4 × (O replaced by 2 F) on each face"], "about": "Single points, in VASP unless another code is named, on r²SCAN+rVV10 structures that the learned potential PET-MAD searched, at 0 K with static nuclei. One-shot HSE06 is HSE06's energy and levels on r²SCAN+rVV10's orbitals, without self-consistency. It hasn't been checked against measurements. A search with twice the effort, from another seed, found a lower form, by over 0.02 J/m², in 3 of 34 films with an ending or moved ions that keep their phase. The largest gain was 0.09 J/m², or 8% of their mean surface energy. The records give the forms so found, but a film with no such start may have missed as much."}], "members": [{"member": "bare", "r²SCAN+rVV10": 3.1}, {"member": "4 × (H2O taken up) on each face", "r²SCAN+rVV10": 0.33}, {"member": "4 × (O replaced by 2 F) on each face", "note": "It was cut through a plane of cations, which left at least one face grooved or stepped, with its outer plane only partly filled. Its layers here are equal groups of cations in order of their heights as cut, and one may span two planes. It lies on another cut of the crystal than the one that breaks the fewest bonds, on which it ended higher or left its phase. Like films may lie on either cut, and a difference between them can be mainly due to that. The bare film that its change counts from lies on another cut of the crystal, so that change includes rearranging the film from one cut to the other. Its cut leaves two unlike faces.", "r²SCAN+rVV10": 1.3}]}]}